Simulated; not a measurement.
{"material": "amorphous SiO₂/largely crystalline HfO₂ with an oxide layer of Nd", "family": "dipole layers between amorphous silica and largely crystalline hafnia", "design": {"dopant": "Nd", "codopant": null, "share": 50}, "added_cations_1e14_per_cm2": {"Nd": 7.26}, "method": "Learned potentials made this structure. NEP89 quenched the two films, and PET-MAD relaxed them, and then, with every mass set to 25 u, melted the middle of the stack at 5000 K, held it at 3200 K for 4.5 ps, cooled it to 1400 K in 9 ps and then to 100 K, and relaxed it. r²SCAN in our DFT code at 500 eV (PAW, Γ point, dipole correction) then relaxed it for up to 12 steps, towards 0.12 eV/Å. Atoms tagged 0 stayed where the potentials put them, and those tagged 2 moved as one body. The undoped stacks' and crystalline oxides' values were calculated beforehand in our DFT code, with the same PAW files. A threshold shift is the vacuum step of a blank, which is the same stack with a layer of HfO₂, less this stack's. The learned potential is poor for open 4f shells, so it melted La in place of Nd, and only the DFT relaxation tells the two apart. There Nd is trivalent, with its 4f electrons held in the core, so their levels are left out of the gap.", "check_against_measurements": "This method missed its check: for six elements, differences between mean shifts were 0.32 V off, where 0.25 was allowed and predicting no change gives 0.44. That supports a large change's direction, and not its size. The other quantities are unchecked. No measured shift was compared for Nd.", "limits": "There is no silicon channel, gate metal or fixed charge, and the layer was put at the interface by hand. The potentials have no explicit long-range electrostatics. PET-MAD's energies favour large dipoles more than r²SCAN's do, so it probably exaggerates differences between layers. The slab's free faces can set its gap. The melt's height is fixed by an assumed volume for each oxide, which the added thickness mostly repeats.", "note": "This is one small glass. Its step scatters from glass to glass by 0.6 to 1.2 V, depending on the layer, so only the mean of many is a prediction. A state's shares are as our DFT code divides it among the atoms, and another division would give other shares.", "caution": "Some of these results are doubtful; see the notes after them.", "zero_of_the_shifts": "The blank only adds HfO₂ to HfO₂, which should shift nothing, yet its vacuum step lies 0.26 ± 0.05 V from that of the stack with no layer, for an unknown cause. So the zero of these shifts is unsure by about that much, and those from the blank were mostly more negative than the measured ones.", "threshold_shift_of_all_cells_V": {"mean": -0.508, "standard_error": 0.069, "cells": 127, "mean_from_the_stack_with_no_layer": -0.242}, "r2SCAN": {"vacuum_step_hafnia_less_silica_eV": -2.027, "slab_gap_eV": 3.598, "highest_filled_state_shares": {"Si": 0.02, "O": 0.95, "Hf": 0.01, "Nd": 0.03}, "lowest_empty_state_shares": {"Si": 0.0, "O": 0.43, "Hf": 0.36, "Nd": 0.21}, "threshold_shift_V": 1.065, "largest_force_left_eV_per_angstrom": 0.098, "dopants": {"Nd": {"effective_coordination_number": 5.05, "oxygen_bond_angstrom": 2.371, "share_of_its_oxygens_on_Si": 0.4, "share_of_its_oxygens_on_Hf": 0.7}}, "Si_O_Si_bridges": 41, "oxygens_on_one_Si": 15, "O_O_bonds": 0}, "structure_from_the_learned_potentials": {"cell_angstrom": [10.5, 10.5, 29.0], "elements": "Si O Si O O Si Si O Si O O O O Si O Si O O O O Si O Si O O Si Si Si O O O O Si O O Si O O O Si O O O Si O Si O O O O O O O Si Si O O O O O O O Si Si Si O Si O O Si O O Hf Hf Hf Hf Hf O O O Hf Hf O Hf Hf O O O O O O Hf O O O O O O Hf Hf O Hf O O O O O O Hf O O O Hf O Hf O Hf Hf O O O O O Hf O Hf O O O O O Hf Hf O Hf Hf O O O O O O O O O Nd O Nd O Nd O O Nd Nd O O O O O Nd O Nd Nd O", "tags": "11110010100100000000010111100001010100101010001010110011000111111111001122212222211122112112121211111212111212122212112122121212122112212111212211111111111111111111", "positions_angstrom": [[7.202, 4.776, 8.9], [5.406, 5.768, 11.795], [0.23, 2.47, 12.178], [8.35, 9.952, 18.651], [0.617, 8.298, 5.541], [5.634, 7.336, 8.222], [5.716, 4.182, 11.436], [6.863, 6.361, 8.671], [2.649, 1.034, 17.179], [8.092, 10.269, 7.618], [0.619, 5.64, 5.677], [4.861, 8.005, 9.499], [3.835, 1.949, 5.051], [0.667, 4.243, 6.507], [4.625, 6.351, 7.396], [8.202, 0.136, 6.023], [4.425, 3.103, 7.292], [7.179, 9.641, 5.211], [0.771, 4.534, 8.105], [8.822, 2.155, 8.252], [4.677, 1.736, 8.131], [6.016, 4.115, 9.794], [8.435, 2.931, 6.885], [2.491, 9.363, 9.503], [8.773, 6.23, 11.923], [3.298, 8.06, 10.009], [2.38, 2.503, 9.959], [1.352, 7.004, 6.137], [7.817, 1.752, 5.9], [5.42, 7.312, 5.05], [9.778, 3.491, 6.185], [0.006, 9.932, 10.19], [3.579, 0.453, 5.694], [10.214, 3.927, 11.724], [2.006, 3.444, 6.074], [5.184, 10.373, 16.4], [9.753, 10.49, 5.543], [1.272, 7.04, 7.77], [3.339, 8.022, 11.632], [5.799, 8.831, 5.616], [1.763, 2.189, 11.528], [2.869, 7.014, 5.588], [2.296, 4.11, 9.943], [7.788, 0.97, 8.666], [6.238, 1.427, 8.455], [0.658, 9.84, 6.039], [8.586, 4.703, 9.726], [2.009, 0.063, 5.484], [0.308, 5.996, 10.234], [0.725, 9.852, 7.648], [8.001, 0.35, 10.138], [8.772, 9.315, 12.2], [3.978, 0.544, 7.272], [3.627, 3.347, 5.897], [3.095, 8.748, 13.137], [1.449, 1.402, 9.139], [5.976, 8.555, 7.209], [4.214, 4.76, 5.298], [7.401, 4.099, 7.408], [1.521, 9.08, 13.328], [6.63, 4.567, 15.627], [3.872, 1.931, 9.556], [9.538, 5.218, 10.939], [1.356, 5.814, 8.982], [9.246, 10.408, 11.117], [4.338, 3.448, 11.972], [1.178, 10.285, 9.127], [3.618, 7.469, 14.047], [4.566, 9.791, 5.133], [4.319, 6.324, 5.793], [9.683, 1.318, 11.811], [2.692, 6.565, 9.714], [6.895, 4.398, 22.419], [9.482, 2.645, 23.517], [4.232, 9.647, 23.51], [2.27, 6.162, 19.042], [9.484, 9.645, 23.515], [8.335, 0.898, 23.943], [5.486, 6.146, 21.934], [2.764, 6.147, 22.13], [1.648, 4.398, 22.421], [6.298, 9.733, 19.648], [7.238, 2.172, 17.728], [7.042, 2.874, 19.5], [9.481, 6.144, 23.517], [5.526, 4.401, 23.894], [4.456, 2.934, 14.879], [1.894, 4.025, 20.056], [0.276, 7.9, 23.883], [6.895, 4.813, 20.165], [7.076, 7.896, 20.262], [1.648, 7.898, 22.414], [9.617, 10.283, 15.794], [8.334, 4.398, 23.945], [4.263, 1.121, 16.924], [0.275, 4.393, 23.891], [4.108, 5.502, 19.268], [1.784, 0.87, 20.337], [0.841, 5.506, 15.684], [2.949, 9.354, 19.531], [1.955, 1.162, 15.742], [6.897, 7.893, 22.415], [2.643, 5.455, 16.882], [2.761, 2.65, 22.133], [9.188, 3.498, 19.464], [2.463, 2.406, 18.116], [7.13, 1.01, 20.346], [0.237, 2.64, 21.935], [0.474, 3.43, 18.523], [8.016, 6.144, 22.123], [1.608, 5.087, 13.961], [5.483, 2.656, 21.934], [6.899, 0.898, 22.415], [2.761, 9.648, 22.122], [7.422, 6.283, 16.021], [5.524, 0.899, 23.882], [10.455, 1.766, 15.679], [3.417, 2.283, 19.999], [8.335, 7.891, 23.943], [0.424, 3.621, 16.49], [8.011, 2.65, 22.129], [3.085, 7.902, 23.94], [2.126, 10.267, 17.98], [4.232, 2.649, 23.52], [2.77, 7.817, 18.05], [1.646, 0.898, 22.416], [8.534, 2.067, 15.474], [3.085, 0.896, 23.941], [6.373, 0.428, 15.445], [0.234, 9.649, 21.93], [5.526, 7.898, 23.886], [7.959, 0.511, 16.852], [3.387, 7.414, 16.128], [3.084, 4.401, 23.95], [4.234, 6.148, 23.519], [5.739, 6.574, 19.106], [5.484, 9.644, 21.927], [3.979, 10.099, 13.172], [4.333, 0.424, 19.812], [4.756, 8.359, 19.477], [0.241, 6.143, 21.936], [5.24, 6.572, 16.993], [0.275, 0.893, 23.889], [8.008, 9.645, 22.133], [7.577, 6.405, 18.056], [10.072, 8.492, 14.344], [6.989, 3.594, 12.209], [9.002, 6.01, 19.814], [5.042, 3.006, 19.11], [6.962, 7.497, 12.336], [1.761, 7.824, 20.299], [1.369, 7.457, 15.674], [2.92, 5.414, 12.086], [3.119, 1.668, 13.572], [0.393, 5.519, 18.444], [9.408, 6.177, 15.594], [10.223, 1.55, 17.852], [4.172, 9.236, 15.998], [7.32, 7.606, 14.536], [6.726, 2.704, 14.227], [6.148, 9.914, 17.639], [9.831, 0.479, 19.888], [4.565, 3.982, 16.866], [0.556, 2.273, 13.758]]}, "structure_after_r2SCAN": {"cell_angstrom": [10.5, 10.5, 29.0], "elements": "Si O Si O O Si Si O Si O O O O Si O Si O O O O Si O Si O O Si Si Si O O O O Si O O Si O O O Si O O O Si O Si O O O O O O O Si Si O O O O O O O Si Si Si O Si O O Si O O Hf Hf Hf Hf Hf O O O Hf Hf O Hf Hf O O O O O O Hf O O O O O O Hf Hf O Hf O O O O O O Hf O O O Hf O Hf O Hf Hf O O O O O Hf O Hf O O O O O Hf Hf O Hf Hf O O O O O O O O O Nd O Nd O Nd O O Nd Nd O O O O O Nd O Nd Nd O", "tags": "11110010100100000000010111100001010100101010001010110011000111111111001122212222211122112112121211111212111212122212112122121212122112212111212211111111111111111111", "positions_angstrom": [[7.257, 4.797, 8.883], [5.682, 5.874, 11.762], [0.402, 2.541, 12.097], [8.95, 9.919, 18.353], [0.617, 8.298, 5.541], [5.634, 7.336, 8.222], [5.854, 4.265, 11.399], [6.863, 6.361, 8.671], [3.296, 1.098, 16.823], [8.092, 10.269, 7.618], [0.619, 5.64, 5.677], [4.907, 8.096, 9.449], [3.835, 1.949, 5.051], [0.667, 4.243, 6.507], [4.625, 6.351, 7.396], [8.202, 0.136, 6.023], [4.425, 3.103, 7.292], [7.179, 9.641, 5.211], [0.771, 4.534, 8.105], [8.822, 2.155, 8.252], [4.677, 1.736, 8.131], [6.081, 4.13, 9.766], [8.435, 2.931, 6.885], [2.589, 9.55, 9.395], [8.897, 6.258, 11.905], [3.336, 8.22, 9.889], [2.421, 2.661, 9.781], [1.352, 7.004, 6.137], [7.817, 1.752, 5.9], [5.42, 7.312, 5.05], [9.778, 3.491, 6.185], [0.148, 10.132, 10.169], [3.579, 0.453, 5.694], [10.254, 3.952, 11.699], [2.006, 3.444, 6.074], [5.758, 10.338, 16.054], [9.753, 10.49, 5.543], [1.272, 7.04, 7.77], [3.442, 8.21, 11.493], [5.799, 8.831, 5.616], [1.849, 2.304, 11.309], [2.869, 7.014, 5.588], [2.424, 4.294, 9.757], [7.788, 0.97, 8.666], [6.238, 1.427, 8.455], [0.658, 9.84, 6.039], [8.655, 4.764, 9.689], [2.009, 0.063, 5.484], [0.412, 6.012, 10.234], [0.725, 9.852, 7.648], [8.088, 0.414, 10.159], [8.967, 9.344, 12.136], [3.978, 0.544, 7.272], [3.627, 3.347, 5.897], [3.329, 8.954, 12.978], [1.508, 1.568, 8.913], [5.976, 8.555, 7.209], [4.214, 4.76, 5.298], [7.401, 4.099, 7.408], [1.762, 9.208, 13.232], [7.168, 4.493, 15.468], [3.904, 1.996, 9.552], [9.63, 5.25, 10.898], [1.463, 5.776, 8.983], [9.376, 10.51, 11.105], [4.385, 3.68, 11.846], [1.255, 10.444, 9.036], [3.952, 7.622, 13.768], [4.566, 9.791, 5.133], [4.319, 6.324, 5.793], [9.798, 1.38, 11.898], [2.738, 6.718, 9.674], [7.564, 4.436, 22.055], [10.152, 2.683, 23.153], [4.901, 9.685, 23.146], [2.852, 6.217, 18.741], [10.154, 9.682, 23.151], [9.005, 0.936, 23.579], [6.155, 6.184, 21.57], [3.433, 6.185, 21.766], [2.318, 4.436, 22.057], [6.955, 9.742, 19.299], [7.874, 2.071, 17.455], [7.663, 2.883, 19.156], [10.151, 6.181, 23.153], [6.195, 4.438, 23.53], [4.968, 2.941, 14.639], [2.516, 4.073, 19.744], [0.945, 7.938, 23.519], [7.51, 4.839, 19.836], [7.728, 7.906, 19.931], [2.318, 7.936, 22.05], [10.201, 10.241, 15.602], [9.003, 4.436, 23.581], [4.908, 1.119, 16.599], [0.944, 4.431, 23.527], [4.678, 5.544, 18.99], [2.418, 0.905, 19.977], [1.285, 5.549, 15.477], [3.58, 9.42, 19.186], [2.546, 1.272, 15.424], [7.567, 7.931, 22.051], [3.172, 5.488, 16.615], [3.43, 2.688, 21.769], [9.768, 3.552, 19.156], [3.134, 2.478, 17.762], [7.814, 1.031, 20.002], [0.906, 2.678, 21.571], [1.08, 3.47, 18.267], [8.685, 6.182, 21.759], [2.005, 5.159, 13.74], [6.152, 2.694, 21.57], [7.568, 0.936, 22.051], [3.43, 9.686, 21.758], [7.872, 6.272, 15.785], [6.194, 0.937, 23.518], [11.01, 1.754, 15.493], [4.075, 2.321, 19.625], [9.004, 7.928, 23.579], [0.938, 3.645, 16.26], [8.68, 2.687, 21.765], [3.754, 7.939, 23.576], [2.792, 10.322, 17.62], [4.901, 2.687, 23.156], [3.378, 7.871, 17.751], [2.315, 0.935, 22.052], [9.101, 2.001, 15.234], [3.754, 0.934, 23.577], [6.946, 0.368, 15.083], [0.903, 9.687, 21.566], [6.195, 7.936, 23.522], [8.505, 0.423, 16.526], [3.867, 7.429, 15.837], [3.754, 4.439, 23.586], [4.903, 6.186, 23.155], [6.324, 6.582, 18.835], [6.154, 9.681, 21.563], [4.178, 10.32, 12.977], [4.986, 0.488, 19.469], [5.387, 8.392, 19.18], [0.91, 6.181, 21.572], [5.788, 6.529, 16.706], [0.944, 0.931, 23.525], [8.677, 9.683, 21.769], [8.151, 6.441, 17.77], [10.421, 8.445, 14.203], [7.08, 3.542, 12.112], [9.561, 5.997, 19.473], [5.68, 3.078, 18.73], [7.218, 7.631, 12.255], [2.39, 7.896, 19.967], [1.834, 7.479, 15.488], [3.237, 5.726, 11.933], [3.458, 1.955, 13.257], [0.959, 5.574, 18.177], [9.876, 6.237, 15.332], [10.924, 1.563, 17.659], [4.745, 9.205, 15.678], [7.716, 7.682, 14.409], [7.197, 2.66, 14.111], [6.732, 9.859, 17.289], [10.425, 0.504, 19.588], [5.078, 4.064, 16.583], [0.978, 2.383, 13.606]]}, "notes_on_the_results": {"known_limit": "Where our DFT code holds a lanthanide's 4f shell in the core, it uses pslibrary's PAW files with an added f projector. That projector was set by agreement with VASP, so a repeat in VASP isn't wholly independent. "}, "run_times": ["melt and quench of 2 cells with the learned potential PET-MAD, 64 runs (164 atoms): 2,869 to 5,592 s each on 4 vCPUs (AMD EPYC, Intel Xeon).", "r²SCAN relaxation in our DFT code, 127 runs (164 atoms): 146 to 1,504 s each on 16 vCPUs (AMD EPYC, Intel Xeon).", "HSE06 single point in our DFT code, 4 runs (164 atoms): 504 to 680 s each on 16 vCPUs (AMD EPYC, Intel Xeon)."]}